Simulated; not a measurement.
{"material": "amorphous As₃₅In₁₇Se₄₈", "nominal_atomic_percent": {"As": 35.0, "In": 17.0, "Se": 48.0}, "how_its_cells_were_made": "A learned potential (a NEP) cooled 6 melts of about 100 atoms (starting temperature 1200 K) at 0.7 K/ps, under 0.3 GPa, and another, PET-MAD, annealed them. VASP, in r²SCAN+rVV10 without spin, then relaxed each glass's atoms and volume at 0 K. The melts were cooled under a load, which was chosen to bring six trial glasses near their measured densities. So fast a quench leaves more disorder than a real glass has, and the composition may really crystallise or unmix.", "cell": "Number 4 of 6. One cell's values scatter about the glass's.", "atoms_in_the_cell": {"As": 35, "In": 17, "Se": 48}, "structure": {"method": "A learned potential's quench, last relaxed in r²SCAN+rVV10 by our DFT code.", "cubic_cell_side_angstrom": 14.133, "positions_angstrom": {"As": [[2.11, 13.53, 10.35], [3.37, 0.86, 4.75], [1.49, 0.75, 13.62], [9.02, 3.17, 3.14], [0.2, 0.67, 11.29], [8.87, 7.72, 7.57], [11.69, 11.84, 7.19], [5.56, 13.6, 0.07], [0.55, 3.13, 10.93], [10.35, 2.42, 1.16], [7.55, 7.07, 5.55], [3.68, 12.62, 5.47], [0.73, 5.9, 9.6], [6.08, 12.66, 6.13], [3.07, 6.79, 9.42], [11.77, 4.8, 12.45], [5.94, 12.75, 10.84], [7.03, 3.48, 1.53], [7.38, 10.02, 3.98], [2.71, 7.5, 1.82], [4.34, 11.51, 3.36], [12.63, 3.38, 9.47], [6.79, 7.3, 8.96], [5.86, 10.27, 6.73], [1.26, 8.28, 12.27], [13.14, 0.99, 9.02], [6.65, 12.38, 3.71], [2.86, 3.85, 1.26], [11.11, 4.81, 0.73], [0.78, 7.81, 3.42], [2.14, 5.96, 12.63], [1.26, 5.76, 0.77], [1.03, 11.27, 10.14], [5.04, 9.43, 4.56], [5.14, 0.75, 12.05]], "In": [[10.8, 0.01, 4.28], [8.12, 7.05, 2.03], [2.82, 3.45, 7.14], [0.44, 10.53, 0.78], [10.17, 4.44, 5.37], [0.81, 3.52, 4.39], [9.61, 0.82, 7.62], [8.81, 10.41, 10.68], [11.91, 9.8, 12.07], [9.29, 12.96, 13.12], [3.56, 10.23, 7.94], [5.49, 4.52, 11.47], [0.31, 8.77, 6.85], [12.41, 13.37, 1.05], [5.33, 3.84, 4.5], [8.96, 4.04, 9.39], [12.99, 11.08, 3.9]], "Se": [[8.44, 1.13, 4.14], [12.17, 1.62, 2.52], [10.78, 11.99, 2.59], [2.98, 5.01, 4.92], [1.11, 11.33, 7.72], [6.82, 2.46, 12.26], [7.72, 5.94, 10.74], [5.42, 2.06, 2.59], [13.21, 7.68, 12.98], [9.05, 5.76, 14.11], [13.63, 7.83, 9.17], [12.78, 6.92, 5.57], [4.25, 4.69, 9.07], [7.26, 4.74, 6.11], [10.66, 2.97, 11.18], [6.53, 9.3, 10.24], [2.97, 7.69, 7.22], [5.98, 5.51, 2.33], [4.47, 6.38, 12.96], [3.24, 10.36, 10.52], [9.46, 12.58, 6.44], [2.73, 13.04, 12.65], [3.03, 2.59, 13.25], [7.78, 0.0, 0.7], [12.8, 5.03, 4.13], [4.85, 1.83, 6.42], [10.29, 5.77, 7.85], [5.92, 11.56, 12.93], [1.32, 1.41, 6.0], [11.02, 9.7, 9.64], [11.21, 13.98, 9.55], [11.36, 0.38, 13.12], [1.2, 2.38, 2.1], [2.6, 9.23, 0.1], [11.81, 9.75, 5.93], [7.38, 9.47, 1.64], [13.65, 3.49, 13.07], [7.59, 2.08, 8.49], [9.59, 6.97, 4.23], [0.41, 4.44, 7.69], [8.34, 13.07, 10.6], [13.43, 11.7, 12.97], [0.56, 12.65, 2.28], [13.11, 8.86, 2.2], [1.46, 9.79, 4.62], [12.97, 13.22, 5.61], [9.57, 10.32, 13.23], [11.35, 2.3, 6.37]]}}, "density": {"method": "The volume that VASP's r²SCAN+rVV10 gave after the learned potential's quench.", "known_error": "It was about 4% under the measured density in 32 chalcogenide glasses and films.", "g_per_cm3": 4.92}, "thermal_conductivity": {"method": "Calculated by the harmonic theory of Allen and Feldman, in r²SCAN+rVV10 without spin, by our plane-wave PAW DFT code. That relaxed the cell's atoms again at its volume, to 0.003 eV/Å, and found its force constants by perturbation theory, at 300 eV and Γ. They were interpolated to 4×4×4 wavevectors. The long-ranged forces of the Born charges are left out in this cell, and the levels there are smeared by 0.05 eV. A mode's diffusivity sums its couplings to the others by the heat flux, and we gave that sum's delta function a Gaussian's standard deviation of 0.42 meV, which is four spacings of the lower half of the modes. The modes have Bose–Einstein statistics, and the structure is frozen at every temperature. Anharmonicity, the long free paths of sound waves, any electrons' heat and a film's interfaces are left out.", "known_error": "It usually reads low, and it failed its check on changes. For about 35 chalcogenide glasses and films at room temperature, it gave a median of about 0.75 of the measured value, and 0.6 to 1.15 for eight in ten. Most bulk selenides read about 0.7, as did Ge₂Sb₂Te₅, the best-measured film, while one laboratory's films and two Te-rich glasses mostly read high. It followed the changes among bulk Ge–Ga–Se glasses, but among like tellurides it did worse than assuming none. Other temperatures are unchecked, and many such glasses soften or crystallise below 600 K.", "at_300_k_w_per_m_k": 0.159, "along_x_y_and_z_at_300_k_w_per_m_k": [0.145, 0.178, 0.153], "by_temperature_w_per_m_k": {"100 K": 0.144, "150 K": 0.152, "200 K": 0.156, "250 K": 0.158, "300 K": 0.159, "400 K": 0.16, "500 K": 0.16, "600 K": 0.16}, "notes_on_the_results": {"cautions": ["Its response to a field was very uneven, or off by over 10% by the program's estimate, so it was run again without the field."]}}, "run_times": ["r²SCAN+rVV10 relaxation, perturbation theory with a field and Allen–Feldman sums in our DFT code (100 atoms): 1,001 s on 16 vCPUs (AMD EPYC).", "r²SCAN+rVV10 relaxation, perturbation theory and Allen–Feldman sums in our DFT code (100 atoms): 935 s on 16 vCPUs (AMD EPYC)."]}